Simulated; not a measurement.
{"formula": "Mg3BiN", "space_group": "Pm-3m", "property": "refractive index and optical absorption", "method": {"name": "r²SCAN by independent particles, moved to HSE06's gap, without excitons, local fields, phonons or spin–orbit coupling", "program": "dft", "known_error": "In our tests on 54 crystals with direct gaps over 1.2 eV, it missed the refractive index measured below the gap by 3% on average, while Abbe numbers were about a quarter too high, and absorption near the edge was often only half the measured."}, "notes": ["The onsets share the error of HSE06's gap. In our tests on 56 compounds of Tl, Pb or Bi, HSE06 without spin–orbit coupling missed the measured gap by 0.5 eV on average, and was usually too wide.", "The remaining notes are on the crystal's structure and ground state.", "Without spin–orbit coupling, the gap in r²SCAN of a compound of Pb, Bi or Po can be far wider than the real one, as it is in PbTe and Bi₂Te₃.", "With spin–orbit coupling a gap in r²SCAN is usually too narrow, so it needn't be nearer the real one than the gap without."], "caution": "Some of these results are doubtful; see the notes after them.", "values": {"refractive_index_at_long_wavelengths": 3.42, "electronic_permittivity": 11.7, "refractive_index_at_589_nm": 3.98, "abbe_number": null, "onset_of_direct_absorption_at_1_per_μm_eV": 1.48, "onset_above_band_gap_eV": 0.22, "onset_of_direct_absorption_at_10_per_μm_eV": 1.92, "direct_absorption_at_589_nm_per_μm": 12, "efficiency_of_an_ideal_solar_cell_0.5_μm_thick_by_direct_absorption_percent": 26.0}, "structure": {"cell": {"a": 4.396}, "sites": [["Mg", "3c", 0, 0.5, 0.5], ["Bi", "1a", 0, 0, 0], ["N", "1b", 0.5, 0.5, 0.5]], "relaxed_in": "r²SCAN", "starting_structure": "a calculated one from the Open Quantum Materials Database"}, "ground_state": {"method": "r²SCAN", "program": "dft", "energy_above_hull_meV_per_atom": 0, "magnetic_order": "none"}, "notes_on_the_results": {"notes": ["Every transition is moved up by 0.10 eV, which makes the least direct gap 1.47 eV, as in HSE06. The band gap in HSE06 is 1.26 eV, and without phonons nothing is absorbed between the two.", "The transition across r²SCAN's least direct gap, at Γ, is allowed: its Kane energy 2|p|²/m is 3.94 eV, as a mean over polarisations. Several states lie at each end, and the Kane energy is summed over those at one end.", "Up to 8 eV, the mean ε₂, smoothed, has peaks of 20 at 3.7 eV, 13 at 5.6 eV and 4.8 at 7.4 eV.", "Light of 589 nm lies above the direct gap, so the index there is the real part of a complex one, which we haven't tested and which can change fast with the wavelength. The index rises by 0.2454 from 656 to 486 nm, for an Abbe number of 12.2, which doesn't count, since the crystal absorbs at or near those wavelengths.", "Sunlight (AM1.5G) offers 37.1 mA/cm² above the band gap of 1.26 eV, of which a film 500 nm thick on a mirror, with no reflection at its front, absorbs 29.4 by direct transitions. With only the radiative loss of a perfect absorber with that gap, a film's efficiency would be 26.0%.", "Spin–orbit coupling, which is left out, narrows the least direct gap by 0.38 eV, and may move the onsets by as much. A solar cell's efficiency could be far from this one."]}, "run_times": {"this_property": ["HSE06 single point with band energies (5 atoms, 256 k-points, bands at 3 k-points): 14 s on 16 vCPUs (AMD EPYC).", "r²SCAN single point with independent-particle optics, 2 runs (5 atoms, 256 k-points): 4 s (1 k-point for the optics, 8 empty bands) and 13 s (18 empty bands) on 4 vCPUs (AMD EPYC).", "Together these used 4.9 vCPU-minutes."]}}